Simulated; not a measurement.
{"formula": "PbFe2(P2O7)2", "space_group": "P-1", "property": "refractive index and optical absorption", "method": {"name": "r²SCAN+U by independent particles, moved to HSE06's gap, without excitons, local fields, phonons or spin–orbit coupling", "program": "dft", "known_error": "We have no test on magnets, and in our tests on 54 other crystals with direct gaps over 1.2 eV, it missed the refractive index measured below the gap by 3% on average."}, "notes": ["In a magnet one shift for all transitions is crude, and those within an ion's own shell, which colour many such crystals, are missing. If p, d or f levels of Pb form a band edge, spin–orbit coupling mixes them, which can brighten a weak or forbidden transition, though not one that parity forbids, and can shrink the spread between polarisations.", "The onsets share the error of HSE06's gap. In our tests on 44 magnetic insulators of 3d metals, HSE06 missed the measured gap, mostly an edge of absorption, by 0.7 eV on average, and was usually too wide.", "Coordinates of k are in the reciprocal axes of the conventional cell.", "The remaining notes are on the crystal's structure and ground state.", "In our tests on oxides, the gap in r²SCAN with a U missed measured ones by 0.5 eV on average, and was about as often too wide as too narrow.", "r²SCAN+U can choose the wrong magnetic order, or give one to a crystal that really has none."], "structure": {"cell": {"a": 4.819, "b": 7.146, "c": 7.888, "alpha": 89.71, "beta": 87.62, "gamma": 73.23}, "sites": [["Pb", "1a", 0, 0, 0], ["Fe", "1b", 0, 0, 0.5], ["Fe", "1e", 0.5, 0.5, 0], ["P", "2i", 0.0341, 0.3816, 0.2472], ["P", "2i", 0.3827, 0.2301, 0.7021], ["O", "2i", 0.0888, 0.198, 0.3501], ["O", "2i", 0.116, 0.6465, 0.9159], ["O", "2i", 0.1831, 0.0973, 0.7063], ["O", "2i", 0.191, 0.445, 0.6501], ["O", "2i", 0.3084, 0.4374, 0.2079], ["O", "2i", 0.3781, 0.8207, 0.4318], ["O", "2i", 0.4855, 0.2426, 0.8835]], "relaxed_in": "r²SCAN+U (U = 2.5 eV on Fe)", "starting_structure": "a measured one from the Crystallography Open Database"}, "values": {"refractive_index_at_long_wavelengths": 1.81, "electronic_permittivity": 3.28, "refractive_index_at_589_nm": 1.85, "refractive_index_at_589_nm_by_polarisation": {"at 43° from a": 1.83, "at 43° from b": 1.85, "at 41° from c": 1.88}, "birefringence_at_long_wavelengths": 0.046, "birefringence_at_589_nm": 0.056, "abbe_number": 24, "onset_of_direct_absorption_at_1_per_μm_eV": 3.86, "onset_above_band_gap_eV": 0.13, "onset_of_direct_absorption_at_10_per_μm_eV": 4.04, "direct_absorption_at_589_nm_per_μm": 0, "efficiency_of_an_ideal_solar_cell_0.5_μm_thick_by_direct_absorption_percent": 0.2}, "ground_state": {"method": "r²SCAN+U", "program": "dft", "energy_above_hull_meV_per_atom": 0, "magnetic_order": "ferrimagnetic"}, "notes_on_the_results": {"notes": ["Every transition is moved up by 1.00 eV, which makes the least direct gap 3.80 eV, as in HSE06. The band gap in HSE06 is 3.73 eV, and without phonons nothing is absorbed between the two.", "The transition across r²SCAN+U's least direct gap, at the zone-boundary point k = (0, 0.5, 0), is weak: its Kane energy 2|p|²/m is 0.19 eV, as a mean over polarisations. The first transition at that point whose mean Kane energy is 1 eV or more lies 1.55 eV higher.", "Some polarisation reaches 1 per μm at 3.81 eV, and at 3.96 eV all of them do, a spread of 0.15 eV. The first polarisation lies at 31° from b and the last at 43° from a, 84° apart.", "Up to 11 eV, the mean ε₂, smoothed by 0.1 eV, has peaks of 1.9 at 4.6 eV, 1.5 at 5.3 eV, 2.2 at 7.3 eV and 2.0 at 8.1 eV.", "The remaining notes are on the crystal's structure and ground state.", "Its opposed Fe moments are equal, as in an antiferromagnet, and it counts as ferrimagnetic only because no symmetry relates their sites."]}, "run_times": {"this_property": ["HSE06 single point with band energies (21 atoms, 32 k-points, bands at 5 k-points, spin-polarised): 50 s on 16 vCPUs (AMD EPYC).", "r²SCAN+U single point with independent-particle optics (21 atoms, 160 k-points, 144 bands, k·p interpolation between the k-points, spin-polarised): 92 s on 16 vCPUs (AMD EPYC).", "r²SCAN+U single point with independent-particle optics (21 atoms, 160 k-points, 1 k-point for the optics, 42 empty bands, spin-polarised): 69 s on 16 vCPUs (AMD EPYC).", "Together these used 56 vCPU-minutes."]}}